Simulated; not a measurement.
{"formula": "Ga2Te3", "space_group": "Imm2", "property": "relaxed structure and formation energy", "method": {"name": "r²SCAN+rVV10", "program": "dft", "known_error": "On compounds with a large volume per atom in our tests, it missed measured formation enthalpies by 0.06 eV per atom and volumes by 1.7% on average. Its competing phases and elements may have used one too. Put on one zero, their energies agreed within 0.13 meV per atom in nine of ten, but about one magnetic run in fifty ended in another state."}, "notes": ["A learned potential took the relaxation's first steps, and DFT finished it. No distortion of lower symmetry was looked for, except any that an order of spins or orbitals brings, so the crystal may be unstable against one.", "The values with spin–orbit coupling rest on a further run, with no atom moved. All the others leave it out.", "The hull is built from a list of measured and predicted phases of these elements, in the same method. Most of those were relaxed by a learned potential and then loosely by DFT, which in a few left the potential's cell as it was.", "A label such as Te1 counts that element's sites, in the structure's order.", "The formation energy is relative to α-Ga and trigonal Te.", "The relaxed crystal is itself among the listed phases, one from the Materials Project.", "Without spin–orbit coupling, a narrow gap in r²SCAN+rVV10 of a compound of Sb, Te, Hg or Tl can be too wide as well as too narrow."], "caution": "Some of these results are doubtful; see the notes after them.", "values": {"formation_energy_eV_per_atom": -0.371, "energy_above_hull_meV_per_atom": 11, "cohesive_energy_eV_per_atom": 3.09, "band_gap_eV": 0.52, "gap_is_direct": false, "least_direct_gap_eV": 0.74, "density_g_per_cm3": 5.54, "volume_Å3_per_atom": 31.32, "magnetic_order": "none", "formation_energy_with_spin_orbit_eV_per_atom": -0.364, "band_gap_with_spin_orbit_eV": 0.54, "least_direct_gap_with_spin_orbit_eV": 0.7, "dimensions_of_bonding": 3, "is_polar": true, "nearest_neighbours_Å": {"Ga–Te": 2.56}, "neighbours": {"Ga": "4 Te (1 at 2.56, 1 at 2.65 and 2 at 2.67 Å) [GaTe₄ tetrahedron, angles 102 to 112°]", "Te1": "2 Ga at 2.56 Å (104° apart)", "Te2": "3 Ga (1 at 2.65 and 2 at 2.67 Å)"}, "lowest_mixture_of_other_formulas": [{"formula": "Ga7Te10", "space_group": "R32", "share_of_atoms": 0.907, "formation_energy_eV_per_atom": -0.388, "structure_is_from": "the Materials Project"}, {"formula": "Ga2Te5", "space_group": "I4/m", "share_of_atoms": 0.093, "formation_energy_eV_per_atom": -0.288, "structure_is_from": "the Materials Project"}], "energy_above_that_mixture_meV_per_atom": 8}, "measured": ["Measured on Ga2Te3 (defect zincblende, F-43m): band gap 1.35 eV.", "Measured on Ga2Te3 (sphalerite type, F-43m): band gap 1.1 eV.", "Measured on Ga2Te3 (F-43m): cohesive energy 3.04 eV per atom (heats of formation).", "Measured on Ga2Te3 (sphalerite, F-43m): density 5.75 g/cm³.", "Measured on Ga2Te3 (zinc blende, F-43m): density 5.57 g/cm³.", "Measured on Ga2Te3 (F-43m): formation enthalpy -199 kJ/mol (298 K, calorimetry).", "Measured on Ga2Te3 (α, F-43m): formation enthalpy -239 kJ/mol, or -0.495 eV/atom."], "structure": {"cell": {"a": 4.155, "b": 12.533, "c": 6.013}, "sites": [["Ga", "4d", 0, 0.1613, 0], ["Te", "2a", 0, 0, 0.2603], ["Te", "4d", 0, 0.3439, 0.2208]], "relaxed_in": "r²SCAN+rVV10", "before_relaxation": {"source": "a calculated one from the Materials Project", "space_group": "Imm2", "cell": {"a": 4.237, "b": 12.847, "c": 6.265}, "sites": [["Ga", "4d", 0, 0.1625, 0], ["Te", "2a", 0, 0, 0.2434], ["Te", "4d", 0, 0.3388, 0.2297]]}}, "notes_on_the_results": {"notes": ["With a gap as narrow as this crystal's, r²SCAN+rVV10 can put the wrong valley lowest, as it does in Ge.", "Through its 4 Te, Ga shares corners with 7 Ga (Ga–Te–Ga 102 to 107°).", "The crystal lies 11 meV per atom above another structure of this formula, one from the Materials Project in space group Cc. That structure has a formation energy of −0.382 eV per atom and 31.3 Å³ per atom, and is listed with 10 atoms in its primitive cell. On its own mesh of k-points, that structure's gap is 1.0 eV in r²SCAN+rVV10 (a full calculation, which looks between those k-points, may find it up to 1 eV narrower, or closed).", "No moments survive from a start with parallel spins.", "The band gap is indirect, from the zone-boundary point k = (0, 1, 0) to a point near k = (0, 1, 0.35). The least direct gap lies at the zone-boundary point k = (0, 1, 0). Here k is in the reciprocal axes of the conventional cell."]}, "run_times": {"relaxation_and_ground_state": ["The learned potential PET-MAD, first guess at the structure, which DFT may not use (5 atoms): 12 s on 4 vCPUs (AMD EPYC).", "r²SCAN+rVV10 single point, 3 runs (5 atoms): from 12 s (64 k-points) to 21 s (243 k-points) on 4 vCPUs (AMD EPYC), summing to 46 s.", "r²SCAN+rVV10 relaxation (5 atoms, 135 k-points, 5 steps): 23 s on 4 vCPUs (AMD EPYC).", "r²SCAN+rVV10 single point with band energies, 2 runs (5 atoms, 135 k-points): 15 s (bands at 28 k-points) and 21 s (bands at 164 k-points) on 4 vCPUs (AMD EPYC).", "r²SCAN+rVV10+SOC single point with band energies (5 atoms, 64 k-points, bands at 10 k-points): 26 s on 4 vCPUs (AMD EPYC).", "Together these used 9.5 vCPU-minutes."]}}